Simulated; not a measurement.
{"formula": "CaCO3", "space_group": "Pnma", "property": "the electronic and static permittivities, Born charges and optical vibrations at Γ", "method": {"name": "the dielectric response, starting from the crystal as relaxed in r²SCAN0", "program": "our DFT code", "run_in": "r²SCAN0", "as_run": ["Our DFT code calculated the response to a field and the vibrations at Γ by perturbation theory in r²SCAN0, for the relaxed crystal. The force constants come from a coarser k-mesh than usual, and are corrected by the change that r²SCAN shows between the two."], "by_quantity": ["birefringence: r²SCAN0, of the electrons alone, at long wavelengths; in size", "refractive index: r²SCAN0, of the electrons alone, at long wavelengths"], "in_general": "Perturbation theory gives the electronic permittivity and, except in most magnets, the Born charges. Where it can't take the ground state's functional, another stands in. Harmonic vibrations give the ions' part. Against measurements, r²SCAN's electronic permittivity was typically 5% off (HSE06's 2%), at worst 31% high or 66% low, and the top frequency 3%. Across 120 crystals, r²SCAN's static permittivity was typically 4% off below 20, and 21% above. Our DFT code gives the electrons' response and force constants. A repeat uses VASP. Our own scripts take slopes where runs give only forces or Berry phases, impose symmetry and sum rules, find the modes, and apply Gonze and Lee's formulas."}, "notes": ["Our DFT code calculated the response to a field and the vibrations at Γ by perturbation theory in r²SCAN0, for the relaxed crystal. The force constants come from a coarser k-mesh than usual, and are corrected by the change that r²SCAN shows between the two."], "values": {"electronic_permittivity": 2.6, "static_permittivity": 8.4, "refractive_index": 1.612, "birefringence": 0.139, "lowest_optical_vibration_at_Γ_in_cm⁻¹": 101, "highest_vibration_at_Γ_without_the_longitudinal_shift_in_cm⁻¹": 1661, "highest_vibration_at_Γ_with_the_longitudinal_shift_in_cm⁻¹": 1673}, "structure": {"cell": {"a": 5.681, "b": 4.932, "c": 7.92}, "sites": [["Ca", "4c", 0.2404, 0.25, 0.0849], ["C", "4c", 0.086, 0.25, 0.7381], ["O", "4c", 0.0959, 0.25, 0.5782], ["O", "8d", 0.0879, 0.0267, 0.8195]], "relaxed_in": "r²SCAN0", "starting_structure": "a measured one from the Crystallography Open Database"}, "notes_on_the_results": {"notes": ["Electronic permittivity ε∞, with the ions held: 2.31 along a, 2.74 along b and 2.75 along c, with a mean of 2.60. Well below the gap and above the vibrations, the mean gives a refractive index of 1.612, and the birefringence is 0.139.", "Born charges in e, as means over directions: Ca +2.44, C +2.10 (principal values +0.54, +2.84 and +2.93), O1 −1.50 (principal values −2.30, −1.24 and −0.94), O2 −1.53 (principal values −2.33, −1.30 and −0.94).", "Static permittivity, with the ions free and the cell held: 6.53 along a, 11.1 along b and 7.71 along c, with a mean of 8.45. Of the 5.85 that the ions add to the mean, 1.66 comes from the vibration at 221 cm⁻¹ (kinetic energy 51% Ca and 44% O), 1.27 from that at 216 cm⁻¹ (59% Ca and 32% O) and 0.97 from that at 101 cm⁻¹ (91% O). The polar vibrations' mean frequency, weighted by what each adds and taken over inverse squares, is 177 cm⁻¹.", "Optical vibrations at Γ, without the longitudinal shift, run from 101 to 1661 cm⁻¹, and number 57. The lowest one's kinetic energy is 91% O, and the highest one's 71% C and 29% O. With the field that a long polar wave brings, the highest frequency in any direction is 1673 cm⁻¹."]}, "run_times": {"this_calculation": ["Our DFT code, r²SCAN0 DFPT Γ-point phonons with their ground state (20 atoms, 24 k-points): 10 min on 16 vCPUs (AMD EPYC).", "Our DFT code, r²SCAN DFPT Γ-point phonons with their ground state, 2 runs (20 atoms): 64 s (24 k-points) and 2.4 min (54 k-points) on 16 vCPUs (AMD EPYC).", "Our DFT code, r²SCAN0 single point (20 atoms, 18 k-points): 28 s on 16 vCPUs (Intel Xeon).", "Our DFT code, r²SCAN0 DFPT permittivity and Born charges with their ground state (20 atoms, 18 k-points): 4.2 min on 16 vCPUs (AMD EPYC).", "Together these used 4.9 vCPU-hours."]}}